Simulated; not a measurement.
{"formula": "SrPt5Al2", "space_group": "Immm", "property": "relaxed structure and formation energy", "method": {"name": "r²SCAN", "program": "our DFT code", "known_error": "On alloys and other crystals with few anions or none in our tests, it missed measured formation enthalpies by 0.05 eV per atom and volumes by 1.5% on average. Its competing phases and elements may have used any of our builds. Put on one zero, their energies agreed within 0.13 meV per atom in nine of ten, but about one magnetic run in fifty ended in another state."}, "notes": ["A learned potential took the relaxation's first steps, and DFT finished it. No distortion of lower symmetry was looked for, except any that an order of spins or orbitals brings, so the crystal may be unstable against one.", "The values with spin–orbit coupling rest on a further run, with no atom moved. All the others leave it out. In our tests on six compounds, our DFT code and VASP differed by 0.01 eV per atom on average in the coupling's effect on the formation energy.", "The hull is built from a list of measured and predicted phases of these elements, in the same method. Most of those were relaxed by a learned potential and then loosely by DFT, which in a few left the potential's cell as it was.", "In our tests the cohesive energies of 22 transition metals missed by 0.4 eV per atom on average, and a compound carries its elements' errors in proportion.", "The states at the Fermi level are averaged over about 0.1 eV.", "A label such as Pt1 counts that element's sites, in the structure's order.", "The formation energy is relative to fcc Sr (ferromagnetic in r²SCAN, unlike the real metal; the moments lower that metal by about 8 meV per Sr atom), fcc Pt and fcc Al.", "Our list of phases has no other structure of this formula, so none was compared."], "structure": {"cell": {"a": 3.928, "b": 7.084, "c": 10.143}, "sites": [["Sr", "2a", 0, 0, 0], ["Pt", "2d", 0.5, 0, 0.5], ["Pt", "8l", 0, 0.1968, 0.3516], ["Al", "4j", 0.5, 0, 0.262]], "relaxed_in": "r²SCAN", "before_relaxation": {"source": "a calculated one from the Alexandria database", "space_group": "Immm", "cell": {"a": 3.949, "b": 7.178, "c": 10.16}, "sites": [["Sr", "2a", 0, 0, 0], ["Pt", "2d", 0.5, 0, 0.5], ["Pt", "8l", 0, 0.1967, 0.3519], ["Al", "4j", 0.5, 0, 0.2603]]}}, "values": {"formation_energy_eV_per_atom": -0.915, "energy_above_hull_meV_per_atom": 59, "cohesive_energy_eV_per_atom": 5.59, "band_gap_eV": 0.0, "states_at_fermi_level_per_eV_per_atom": 0.29, "unenhanced_sommerfeld_coefficient_mJ_per_K2_per_mol_of_atoms": 0.68, "density_g_per_cm3": 13.14, "volume_Å3_per_atom": 17.64, "magnetic_order": "none", "formation_energy_with_spin_orbit_eV_per_atom": -0.875, "band_gap_with_spin_orbit_eV": 0.0, "states_at_fermi_level_with_spin_orbit_per_eV_per_atom": 0.31, "dimensions_of_bonding": 3, "is_polar": false, "nearest_neighbours_Å": {"Pt–Al": 2.41, "Sr–Pt": 3.28}, "neighbours": {"Sr": "14 Pt (8 at 3.28, 2 at 3.54 and 4 at 3.83 Å), 4 Al at 3.30 Å and 2 Sr at 3.93 Å", "Pt1": "2 Al at 2.41 Å (180° apart), 8 Pt at 2.84 Å and 2 Sr at 3.54 Å", "Pt2": "3 Al (1 at 2.44 and 2 at 2.57 Å), 6 Pt at 2.79 to 3.01 Å and 2 Sr at 3.28 Å", "Al": "7 Pt (1 at 2.41, 2 at 2.44 and 4 at 2.57 Å) and 2 Sr at 3.30 Å"}, "shortest_distances_of_other_pairs_Å": {"Al–Al": 3.93}, "lowest_mixture_of_other_formulas": [{"formula": "Pt5Al3", "space_group": "Pbam", "share_of_atoms": 0.5, "formation_energy_eV_per_atom": -0.96, "structure_is_from": "the Materials Project"}, {"formula": "SrPt2", "space_group": "Fd-3m", "share_of_atoms": 0.375, "formation_energy_eV_per_atom": -0.946, "structure_is_from": "the Materials Project"}, {"formula": "PtAl", "space_group": "P2_13", "share_of_atoms": 0.125, "formation_energy_eV_per_atom": -1.11, "structure_is_from": "the Materials Project"}], "energy_above_that_mixture_meV_per_atom": 59}, "notes_on_the_results": {"notes": ["No lower state came from starting with parallel spins."]}, "run_times": {"relaxation_and_ground_state": ["The learned potential PET-MAD, first guess at the structure, which DFT may not use (8 atoms): 16 s on 4 vCPUs (AMD EPYC).", "Our DFT code, r²SCAN single point, 5 runs (8 atoms): from 11 s (72 k-points, spin-polarised) to 22 s (640 k-points) on 4 vCPUs (AMD EPYC), summing to 72 s.", "Our DFT code, r²SCAN relaxation (8 atoms, 288 k-points, 5 steps): 10 s on 16 vCPUs (AMD EPYC).", "Our DFT code, r²SCAN single point with band energies (8 atoms, 320 k-points, bands at 268 k-points): 9 s on 16 vCPUs (AMD EPYC).", "Our DFT code, r²SCAN single point with density of states (8 atoms, 135 k-points, 1,080-point k-mesh for the density of states): 23 s on 4 vCPUs (AMD EPYC).", "Our DFT code, r²SCAN+SOC single point with density of states (8 atoms, 135 k-points, 1,080-point k-mesh for the density of states): 22 s on 16 vCPUs (AMD EPYC).", "Together these used 18 vCPU-minutes."]}}